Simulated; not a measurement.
{"formula": "CdZnSe2", "space_group": "I-42d", "property": "large polarons", "method": {"name": "r²SCAN+rVV10, by Fröhlich's model and Feynman's solution of it, from the band masses, the Born charges and the vibrations at Γ, with the response to a field in r²SCAN", "program": "dft", "known_error": "In our tests on six simple semiconductors and halides, the electrons' coupling lay within 20% of the value that follows from measurements in five (listed by Devreese, arXiv:cond-mat/0004497) and was half of it in CuCl (whose measured phonon we took from memory), and holes, edges of d or f bands and compounds of Pb, Bi or Po weren't tested."}, "notes": ["Spin–orbit coupling is left out. Where an edge is made of the levels of Se, other than s levels, it can change that carrier's mass severalfold, and the other values change with the mass.", "Masses are in electron masses, at the polar phonons' energy from each band edge, and α is the Fröhlich coupling. The model leaves out short-range forces, which can trap a carrier whatever its α.", "The remaining notes are on the crystal's structure and ground state.", "The gap in r²SCAN+rVV10 is typically 20 to 30% too narrow, by our tests."], "caution": "Some of these results are doubtful; see the notes after them.", "structure": {"cell": {"a": 5.895, "c": 11.604}, "sites": [["Cd", "4a", 0, 0, 0], ["Zn", "4b", 0, 0, 0.5], ["Se", "8d", 0.278, 0.25, 0.125]], "relaxed_in": "r²SCAN+rVV10", "starting_structure": "a calculated one from the Alexandria database"}, "values": {"electron_frohlich_coupling": 0.376, "electron_polaron_binding_meV": 10, "electron_polaron_mass_m_e": 0.12, "hole_frohlich_coupling": 0.911, "hole_polaron_binding_meV": 25, "hole_polaron_mass_m_e": 0.8, "mean_longitudinal_polar_phonon_meV": 28}, "ground_state": {"method": "r²SCAN+rVV10", "program": "dft", "energy_above_hull_meV_per_atom": 4, "magnetic_order": "none"}, "notes_on_the_results": {"notes": ["ε∞ is 6.49 and ε₀ is 9.72, and 1/ε∞ − 1/ε₀, as a mean over directions, is 0.0513. The longitudinal polar modes that screen most lie between 24 and 30 meV.", "Electrons, at Γ: the conductivity mass is 0.11, and α uses ⟨√m⟩² = 0.11. Summed over the polar modes, α is 0.38, and with a mean phonon of 28 meV the length √(ħ/2mω) is 35.8 Å. The polaron is bound by 10.4 meV, and its mass is 0.12.", "Holes, at Γ: the conductivity mass is 0.67, and α uses ⟨√m⟩² = 0.63, over 3 bands. Summed over the polar modes, α is 0.91, and with a mean phonon of 28 meV the length √(ħ/2mω) is 14.8 Å. The polaron is bound by 25.4 meV, and its mass is 0.80. By direction and band, the masses run from about 0.10 to 1.8 or more, so one mass stands for them only roughly. The band is no ellipsoid, and by a rough estimate its warping could change the polaron's mass by a tenth to a fifth.", "Each band within 0.12 eV of an edge is calculated out to 0.4 Å⁻¹ from it, and interpolated smoothly between the calculated directions. The conductivity mass is from the carriers' mean squared speed in those bands, by Boltzmann's weights. Their kT is set to two fifths of the phonons' energy, so that a parabolic band's current would be carried at that energy.", "For the coupling and the range of masses, a band is taken as a parabola in each direction, which understates α and the polaron's mass where it flattens further out. Where it doesn't reach the phonons' energy, the parabola is fitted where it comes nearest to that, and is rough. In the coupling, a split-off band counts by its Boltzmann factor at 300 K, or is left out if it's over 0.04 eV away and flat in some direction. A polaron's mass is the conductivity mass times the factor that Feynman's whole solution gives for the ellipsoid that best fits its band.", "With so narrow a calculated gap, ε∞ and a light band's mass can be far off, and the polarons' values with them."]}, "run_times": {"this_property": ["r²SCAN+rVV10 finite-difference Γ-point phonons with their ground state (8 atoms, 147 k-points): 49 s on 16 vCPUs (AMD EPYC).", "r²SCAN DFPT permittivity and Born charges with their ground state (8 atoms, 147 k-points, 147-point k-mesh for the density and further k-points of its own for the field's response): 32 s on 16 vCPUs (AMD EPYC).", "r²SCAN+rVV10 single point with band energies (8 atoms, 75 k-points, bands at 49 k-points): 16 s on 4 vCPUs (AMD EPYC).", "Together these used 23 vCPU-minutes."]}}